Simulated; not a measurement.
{"formula": "HfZr3O8", "space_group": "I-42m", "property": "point defect", "of": {"defect": "Hf on Zr's site", "site": ["Zr", "4d", 0, 0.5, 0.25]}, "method": {"name": "HSE06 supercell at one k-point, with the atoms relaxed from where r²SCAN left them after a search in PBEsol, and corrected for its size, with r²SCAN's changes of energy in a larger supercell of 144 atoms", "program": "VASP 6.6.1, with our DFT code for the band gap and the permittivities, and pydefect 0.10.1 for the correction", "known_error": "This sort of defect wasn't checked systematically, but donors' levels deeper than 0.1 eV were 0.3 eV from measured ones on average, and anion vacancies' 0.5 eV; those tests had no larger supercell and no relaxation in the hybrid."}, "notes": ["Where Hf has a partly filled d or f shell, its levels are less sure, since its starting structures and spins are r²SCAN's, and a hybrid too can misplace such a shell.", "The remaining notes are on the crystal's structure and ground state.", "The gap in r²SCAN is typically 20 to 30% too narrow, by our tests."], "caution": "Some of these results are doubtful; see the notes after them.", "structure": {"cell": {"a": 5.084, "c": 10.444}, "sites": [["Hf", "2a", 0, 0, 0], ["Zr", "2b", 0, 0, 0.5], ["Zr", "4d", 0, 0.5, 0.25], ["O", "8i", 0.2487, 0.2487, 0.098], ["O", "8i", 0.2501, 0.2501, 0.8487]], "relaxed_in": "r²SCAN", "starting_structure": "an ordered model of a disordered alloy, made by putting other elements into a structure from the Materials Project or the Crystallography Open Database and relaxing it with the learned potential PET-OMat"}, "values": {"host_band_gap_eV": 5.84, "stable_charges": [2, 0], "transition_levels": [{"charges": "+2/0", "above_valence_band_eV": 1.36, "below_conduction_band_eV": 4.48}]}, "ground_state": {"method": "r²SCAN", "program": "our DFT code", "energy_above_hull_meV_per_atom": 32, "magnetic_order": "none"}, "notes_on_the_results": {"notes": ["Charges from +2 to −2 were calculated, in a supercell of 60 atoms whose images lie 9.6 Å apart. There, at one mean-value k-point, away from Γ, VASP relaxed 38 defect structures with PBEsol, and then, with r²SCAN, the best at each charge that the defect held. A relaxation stops, often at its first step in the second functional, once it is predicted to gain under 4 meV more in the first or 8 meV in the second, and that gain is counted. One that runs out of steps may have up to 50 meV left. The size correction (after Kumagai and Oba) uses a static permittivity of 18 to 86 by axis. Each of two sites of Zr had its own search through the charges. The numbers here are for the site Zr2, on which the defect costs least in r²SCAN, to within 0.1 eV, in mid-gap.", "VASP then relaxed the perfect cell and four of the defect's structures in HSE06, on the same lattice. The perfect cell's atoms hardly moved. The valence-band top is the perfect cell's highest level, moved by r²SCAN's step from its k-point to the true top. The gap of 5.84 eV is HSE06's by our DFT code on r²SCAN's structure, plus the 0.01 eV by which relaxing widened it at the cell's k-point. These values leave out spin–orbit coupling, which hardly changes the ground state's gap.", "With r²SCAN, VASP also relaxed the states that are stable or nearly so in a larger supercell, of 144 atoms whose images lie 12.0 Å apart, and corrected them likewise. That changed their energies by +0.05 eV at +2, −0.09 eV at +1 and 0.00 eV at 0. HSE06 wasn't run in that cell, and its energies at those charges are given the same changes.", "As the Fermi level rises through the gap, the defect's charge goes from +2 to 0. (+2/0) lies 1.36 eV above the valence-band top and 4.48 eV below the conduction-band bottom. It takes more than one electron at once (negative U), and there the charge +1 lies 0.65 eV higher. No negative state was found to be stable in the gap.", "Counting from the valence-band top, the study from r²SCAN's energies, in HSE06's gap of 5.83 eV on r²SCAN's structure, has (+2/0) at 1.23 eV.", "At a charge of 0, it has 8 O at 2.06 to 2.40 Å, where Zr had 8 O at 2.07 to 2.40 Å. At a charge of +2, it has 7 O at 2.00 to 2.28 Å, where Zr had 8 O at 2.07 to 2.40 Å, and lies 0.3 Å off the site, and one O atom has moved 1.2 Å off its site.", "The defect's own relaxation in HSE06 gained 0.03 eV at +2, 0.04 eV at +1 and 0.00 eV at 0.", "The levels on the other site are only for information, and are from r²SCAN's energies in the first supercell, counted from HSE06's valence-band top. On Zr1 it costs 0.01 eV more in mid-gap, and has (+2/0) at 1.30 eV.", "An electron that might trap itself beside it wasn't sought. This Hf has no valence electron left to give once the defect's charge is 0, so at +2 the further holes are on the host's atoms, some of which may have formed a new bond. Only the nearest neighbours are listed, so longer bonds may be left out. An element's sites are numbered in the order in which the structure lists them.", "In the study in r²SCAN, but for the move of the valence-band top to HSE06's, the last hole at a charge of +2 is bound hardly more deeply, if at all, than one that traps itself in the perfect crystal, which gains 0.64 eV with its self-interaction avoided. So it may belong or pass to the host, and that charge may not be stable. HSE06 often makes so wide a gap too narrow, by a few tenths of an eV or, in the widest, by over 2 eV, so levels may lie further from one edge or both than is given, and one just inside the true gap may be missed."]}, "run_times": {"this_property": ["Our DFT code, HSE06 single point with band energies (12 atoms, 75 k-points, bands at 7 k-points): 78 s on 16 vCPUs (AMD EPYC).", "Our DFT code, r²SCAN single point with band energies (12 atoms, 147 k-points, bands at 4 k-points): 10 s on 4 vCPUs (AMD EPYC).", "Our DFT code, r²SCAN DFPT Γ-point phonons, permittivity and Born charges with their ground state (12 atoms, 75 k-points, 75-point k-mesh for the density and further k-points of its own for the field's response): 21 s on 16 vCPUs (AMD EPYC).", "pydefect, finite-size charge corrections, 54 runs: 1 to 4 s each on 4 vCPUs (AMD EPYC), summing to 2.1 min.", "Its runs, timed or not, include those on the perfect crystal, and the semilocal search for the defect's structures."]}}